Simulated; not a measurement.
{"formula": "MgHf2Co2Ir2Al", "space_group": "P-4m2", "property": "relaxed structure and formation energy", "method": {"name": "r²SCAN", "program": "dft", "known_error": "On magnetic metals in our tests, it missed measured formation enthalpies by 0.08 eV per atom and volumes by 2% on average. Its competing phases and elements may have used any of our builds. Put on one zero, their energies agreed within 0.13 meV per atom in nine of ten, but about one magnetic run in fifty ended in another state."}, "notes": ["A learned potential took the relaxation's first steps, and DFT finished it. No distortion of lower symmetry was looked for, except any that an order of spins or orbitals brings, so the crystal may be unstable against one.", "The values with spin–orbit coupling rest on a further run, with no atom moved and the spins started along c. All the others leave it out.", "The hull is built from a list of measured and predicted phases of these elements, in the same method. Most of those were relaxed by a learned potential and then loosely by DFT, which in a few left the potential's cell as it was.", "In our tests the cohesive energies of 22 transition metals missed by 0.4 eV per atom on average, and a compound carries its elements' errors in proportion.", "The states at the Fermi level are averaged over about 0.1 eV.", "A label such as Hf1 counts that element's sites, in the structure's order.", "Our list of phases has no other structure of this formula, so none was compared.", "r²SCAN puts the magnetic metals Cr, Fe and Co too low in energy beside many of their compounds, so one that has been made can seem unstable, most of all where that element is among its competing phases. In our tests, the formation energies of CoSb, Co₂P, Zr₂Co, HfCo₂, FeGe, FeSi and Cr₃Si lay about 0.1 to 0.2 eV per atom above measured ones, but those of Pt's alloys with Cr or Fe (CrPt₃, FePt, FePt₃ and Fe₃Pt) lay about as far below.", "r²SCAN can give a metal moments that are too large, or that the real one lacks, and can choose the wrong order."], "structure": {"cell": {"a": 4.402, "c": 6.227}, "sites": [["Mg", "1a", 0, 0, 0], ["Hf", "1b", 0.5, 0.5, 0], ["Hf", "1d", 0, 0, 0.5], ["Co", "2g", 0, 0.5, 0.2561], ["Ir", "2g", 0, 0.5, 0.7436], ["Al", "1c", 0.5, 0.5, 0.5]], "relaxed_in": "r²SCAN", "before_relaxation": {"source": "a calculated one from the Open Quantum Materials Database", "space_group": "P-4m2", "cell": {"a": 4.41, "c": 6.222}, "sites": [["Mg", "1a", 0, 0, 0], ["Hf", "1b", 0.5, 0.5, 0], ["Hf", "1d", 0, 0, 0.5], ["Co", "2g", 0, 0.5, 0.2567], ["Ir", "2g", 0, 0.5, 0.7435], ["Al", "1c", 0.5, 0.5, 0.5]]}}, "values": {"formation_energy_eV_per_atom": -0.716, "energy_above_hull_meV_per_atom": 15, "cohesive_energy_eV_per_atom": 5.93, "band_gap_eV": 0.0, "states_at_fermi_level_per_eV_per_atom": 0.27, "unenhanced_sommerfeld_coefficient_mJ_per_K2_per_mol_of_atoms": 0.63, "density_g_per_cm3": 12.53, "volume_Å3_per_atom": 15.09, "magnetic_order": "antiferromagnetic", "kind_of_order_is_decided_in_this_method": true, "net_moment_μB_per_formula_unit": 0.0, "formation_energy_with_spin_orbit_eV_per_atom": -0.716, "band_gap_with_spin_orbit_eV": 0.0, "states_at_fermi_level_with_spin_orbit_per_eV_per_atom": 0.28, "dimensions_of_bonding": 3, "is_polar": false, "nearest_neighbours_Å": {"Hf–Co": 2.67, "Hf–Ir": 2.67, "Ir–Al": 2.67, "Mg–Co": 2.72}, "neighbours": {"Mg": "4 Co at 2.72 Å, 4 Ir at 2.72 Å and 6 Hf at 3.11 Å", "Hf1": "4 Co at 2.72 Å, 4 Ir at 2.72 Å, 4 Mg at 3.11 Å and 2 Al at 3.11 Å", "Hf2": "4 Ir at 2.67 Å, 4 Co at 2.67 Å, 4 Al at 3.11 Å and 2 Mg at 3.11 Å", "Co": "4 Hf (2 at 2.67 and 2 at 2.72 Å), 2 Al at 2.67 Å, 2 Mg at 2.72 Å and 6 Ir (1 at 3.04, 4 at 3.11 and 1 at 3.19 Å)", "Ir": "4 Hf (2 at 2.67 and 2 at 2.72 Å), 2 Al at 2.67 Å, 2 Mg at 2.72 Å and 6 Co (1 at 3.04, 4 at 3.11 and 1 at 3.19 Å)", "Al": "4 Ir at 2.67 Å, 4 Co at 2.67 Å and 6 Hf at 3.11 Å"}, "lowest_mixture_of_other_formulas": [{"formula": "Co2HfAl", "space_group": "Fm-3m", "share_of_atoms": 0.5, "formation_energy_eV_per_atom": -0.554, "structure_is_from": "the Materials Project"}, {"formula": "MgHfIr2", "space_group": "Fm-3m", "share_of_atoms": 0.5, "formation_energy_eV_per_atom": -0.908, "structure_is_from": "the Materials Project"}], "energy_above_that_mixture_meV_per_atom": 15}, "notes_on_the_results": {"notes": ["The formation energy is relative to hcp Mg, hcp Hf, ferromagnetic fcc Co (lower in r²SCAN than its usual form), fcc Ir and fcc Al.", "Its electrons could fill whole bands, but these overlap the next by at least 1.79 eV."]}, "run_times": {"relaxation_and_ground_state": ["The learned potential PET-OMat, first guess at the structure, which DFT may not use (8 atoms): 8 s on 4 vCPUs (Intel Xeon).", "r²SCAN single point, 10 runs: from 13 s (8 atoms, 392 k-points, light settings) to 82 s (16 atoms, 196 k-points, spin-polarised, light settings) on 4 vCPUs, summing to 5.8 min.", "r²SCAN single point, 7 runs (spin-polarised): from 18 s (16 atoms, 200 k-points, light settings) to 83 s (32 atoms, 180 k-points) on 16 vCPUs (AMD EPYC), summing to 5.4 min.", "r²SCAN relaxation, 3 runs (spin-polarised, 5 steps): from 16 s (8 atoms, 288 k-points) to 88 s (32 atoms, 72 k-points) on 16 vCPUs, summing to 2.5 min.", "r²SCAN single point with band energies (16 atoms, 400 k-points, bands at 172 k-points, spin-polarised): 98 s on 16 vCPUs (AMD EPYC).", "r²SCAN single point with density of states (16 atoms, 5×5×5 k-mesh, 10×10×10 k-mesh for the density of states, spin-polarised): 58 s on 16 vCPUs (AMD EPYC).", "r²SCAN+SOC single point with density of states (16 atoms, 5×5×5 k-mesh, 10×10×10 k-mesh for the density of states): 2.6 min on 16 vCPUs (Intel Xeon).", "Together these used 3.9 vCPU-hours."]}}